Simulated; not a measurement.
{"material": "amorphous Al₀.₅In₀.₅O₁.₂₉N₀.₁₄ on GaN", "family": "amorphous insulators on GaN and silicon carbide", "design": {"channel": "GaN", "host": "Al", "guest": "In", "share": 0.5, "nitrogen": 0.1}, "what": "one cell of amorphous Al₀.₅In₀.₅O₁.₂₉N₀.₁₄", "formula": "Al25In25N8O63", "method": "Quenched from the melt with the learned potential PET-MAD, which also gave the vibrations, and relaxed with its cell in r²SCAN (our DFT code). The gap with vibrations is from one snapshot, so its difference from the gap at rest is noisy. A gap is at Γ. It passes over one filled level for every 20 anions, and up to as many empty ones that are spread over fewer than ten atoms. The optical permittivity is from r²SCAN in VASP.", "check_against_measurements": {"summary": "Barriers for holes were compared with 18 photoemission values from three groups, mostly of simple oxides on GaN. A change of insulator within one group's values was 0.63 eV off, against 1.03 eV for predicting no change, but among the metal oxides alone it was hardly better than predicting no change. Barriers for electrons failed the same check (1.6 eV off, no better than no change), and oxynitrides, the interface's own dipole and the other properties are unchecked.", "properties": {"barrier for holes": {"bar": "missed, with an error in a change of 0.63 eV, where 0.5 was allowed and predicting no change gives 1.03", "least_change_taken_as_resolved": "0.65 eV"}}, "failed": {"barrier for electrons": "an error in a change of 1.63 eV, against a bar of 0.50 and 1.60 for predicting no change"}}, "caveats": ["By our own rule, a cell is partly crystallised if its cations' strongest Bragg peak is over half a perfect crystal's. Glassy ones have 0.15 to 0.4 of it, and some lie between.", "The hybrid's gaps of these glasses can miss those of real films by about 2 eV either way. Silica's is 9.9 eV against a measured 8.9 (Afanas'ev and Stesmans, 2000), and MgO's barriers on GaN are 2.3 eV for holes and 0.1 for electrons, against a measured 1.2 and 2.8 (Supardan and colleagues, 2019)."], "caution": "Some of these results are doubtful; see the notes after them.", "quench_ps": 14.1, "partly_crystallised": false, "density_g_cm3": 5.081, "optical_permittivity_zz": 3.915, "gap_ev": {"r2scan": 1.918, "hse06": 2.798, "dielectric_dependent_pbe0": 3.57, "dielectric_dependent_pbe0_with_vibrations": 3.42}, "cations": {"Al": {"anions_around": 4.64, "median_bond_angstrom": 1.811}, "In": {"anions_around": 5.08, "median_bond_angstrom": 2.175}}, "largest_force_left_ev_angstrom": 0.041, "structure_from_learned_potential": {"lattice_angstrom": [[11.55, 0.0, 0.0], [0.0, 11.55, 0.0], [0.0, 0.0, 11.55]], "sites_fractional": [["O", 0.168, 0.2252, 0.7448], ["In", 0.7522, 0.9958, 0.1312], ["O", 0.8021, 0.065, 0.459], ["In", 0.5081, 0.028, 0.0094], ["In", 0.9373, 0.601, 0.7731], ["Al", 0.8937, 0.7859, 0.6226], ["Al", 0.7211, 0.7774, 0.828], ["O", 0.4188, 0.5882, 0.4161], ["O", 0.2448, 0.4187, 0.3614], ["N", 0.3039, 0.7784, 0.8208], ["Al", 0.2604, 0.1167, 0.0693], ["Al", 0.8054, 0.9146, 0.4222], ["In", 0.0379, 0.0122, 0.2933], ["In", 0.2346, 0.0523, 0.5056], ["O", 0.4729, 0.3332, 0.4385], ["O", 0.6391, 0.3633, 0.6056], ["Al", 0.2795, 0.6243, 0.8609], ["O", 0.9194, 0.8567, 0.3302], ["Al", 0.8924, 0.58, 0.4232], ["O", 0.0877, 0.162, 0.4305], ["O", 0.9001, 0.1119, 0.2415], ["Al", 0.1264, 0.5054, 0.303], ["Al", 0.4547, 0.207, 0.3507], ["In", 0.9622, 0.4756, 0.003], ["Al", 0.0535, 0.0181, 0.9965], ["O", 0.1002, 0.506, 0.1485], ["Al", 0.6418, 0.0457, 0.7836], ["In", 0.1873, 0.2537, 0.3049], ["N", 0.1756, 0.9947, 0.6701], ["O", 0.3879, 0.1815, 0.9832], ["O", 0.3789, 0.1217, 0.604], ["O", 0.7139, 0.9671, 0.2991], ["Al", 0.4006, 0.3047, 0.0815], ["O", 0.9084, 0.9688, 0.0469], ["O", 0.4161, 0.5601, 0.8582], ["O", 0.3371, 0.4612, 0.5928], ["O", 0.9732, 0.0923, 0.887], ["Al", 0.6131, 0.2974, 0.158], ["O", 0.018, 0.7344, 0.6889], ["O", 0.6988, 0.1757, 0.1858], ["N", 0.1804, 0.9216, 0.3698], ["O", 0.6421, 0.6964, 0.9265], ["Al", 0.7262, 0.1229, 0.3405], ["Al", 0.8432, 0.0032, 0.8992], ["In", 0.537, 0.5288, 0.9908], ["In", 0.1457, 0.7447, 0.4061], ["O", 0.1845, 0.5519, 0.7632], ["In", 0.3295, 0.8942, 0.2567], ["O", 0.2641, 0.7965, 0.1194], ["O", 0.1153, 0.388, 0.9558], ["O", 0.633, 0.0692, 0.6227], ["O", 0.477, 0.0251, 0.8274], ["In", 0.482, 0.4872, 0.705], ["O", 0.8348, 0.4272, 0.1176], ["In", 0.0958, 0.3801, 0.7743], ["Al", 0.6582, 0.7537, 0.0671], ["In", 0.5302, 0.6658, 0.2972], ["O", 0.8446, 0.6097, 0.2752], ["O", 0.0221, 0.7436, 0.1391], ["O", 0.6949, 0.0404, 0.9523], ["O", 0.8567, 0.7006, 0.5036], ["O", 0.4447, 0.2988, 0.7648], ["O", 0.4101, 0.8676, 0.5824], ["In", 0.1852, 0.8162, 0.6784], ["Al", 0.9404, 0.7956, 0.0014], ["O", 0.0409, 0.591, 0.4002], ["O", 0.63, 0.8798, 0.7671], ["O", 0.1221, 0.0602, 0.1308], ["O", 0.6568, 0.2102, 0.8021], ["O", 0.7843, 0.7026, 0.7091], ["O", 0.7891, 0.2653, 0.3831], ["In", 0.5258, 0.2201, 0.6083], ["O", 0.5063, 0.6629, 0.6274], ["N", 0.4493, 0.8139, 0.3703], ["O", 0.6247, 0.447, 0.8187], ["In", 0.6728, 0.6843, 0.5556], ["Al", 0.2024, 0.5368, 0.6095], ["O", 0.8991, 0.2008, 0.6334], ["O", 0.6576, 0.5812, 0.4122], ["Al", 0.2095, 0.4632, 0.0473], ["N", 0.5562, 0.3444, 0.0197], ["O", 0.2102, 0.0518, 0.9339], ["N", 0.6148, 0.6189, 0.1426], ["O", 0.8537, 0.4531, 0.4946], ["In", 0.4598, 0.8394, 0.7513], ["Al", 0.8981, 0.7467, 0.2261], ["Al", 0.7377, 0.5272, 0.1968], ["O", 0.6825, 0.8488, 0.4915], ["In", 0.8816, 0.2879, 0.228], ["Al", 0.1636, 0.6794, 0.132], ["Al", 0.3705, 0.4485, 0.4434], ["Al", 0.8036, 0.0627, 0.6088], ["O", 0.2089, 0.613, 0.9952], ["O", 0.8048, 0.7795, 0.1092], ["O", 0.5901, 0.8871, 0.091], ["In", 0.9738, 0.31, 0.4942], ["Al", 0.5623, 0.3097, 0.8669], ["O", 0.6598, 0.4086, 0.2518], ["O", 0.3205, 0.1395, 0.362], ["In", 0.68, 0.4013, 0.4354], ["O", 0.8429, 0.8458, 0.8841], ["N", 0.916, 0.4264, 0.8131], ["O", 0.2106, 0.6403, 0.2729], ["O", 0.3641, 0.01, 0.1214], ["O", 0.9392, 0.6453, 0.9469], ["Al", 0.3966, 0.7204, 0.5093], ["In", 0.3218, 0.1365, 0.7832], ["O", 0.0702, 0.8691, 0.9485], ["O", 0.798, 0.0349, 0.7579], ["O", 0.25, 0.2577, 0.1354], ["In", 0.0389, 0.0995, 0.7209], ["O", 0.474, 0.2556, 0.2102], ["O", 0.029, 0.3631, 0.3146], ["In", 0.249, 0.8736, 0.9625], ["In", 0.7733, 0.3408, 0.7356], ["In", 0.5381, 0.9536, 0.4753], ["O", 0.3558, 0.4496, 0.0711], ["O", 0.8876, 0.9255, 0.5775], ["O", 0.0895, 0.4301, 0.5928], ["O", 0.5709, 0.1223, 0.399], ["N", 0.2394, 0.6875, 0.5544]]}, "structure_after_r2scan": {"lattice_angstrom": [[11.396, -0.178, 0.089], [-0.178, 11.263, -0.222], [0.089, -0.222, 11.886]], "sites_fractional": [["O", 0.1692, 0.2183, 0.7155], ["In", 0.7451, 0.0028, 0.1265], ["O", 0.806, 0.0302, 0.4654], ["In", 0.5038, 0.0211, 0.0024], ["In", 0.937, 0.5799, 0.7395], ["Al", 0.9027, 0.8004, 0.6269], ["Al", 0.7262, 0.7675, 0.8261], ["O", 0.4471, 0.6054, 0.4278], ["O", 0.2493, 0.439, 0.3706], ["N", 0.293, 0.7727, 0.8271], ["Al", 0.2609, 0.1256, 0.0648], ["Al", 0.7976, 0.8855, 0.399], ["In", 0.0384, 0.0231, 0.2918], ["In", 0.2305, 0.0614, 0.4969], ["O", 0.4864, 0.3509, 0.4338], ["O", 0.6366, 0.359, 0.616], ["Al", 0.2696, 0.6148, 0.8666], ["O", 0.928, 0.8585, 0.3089], ["Al", 0.8624, 0.6031, 0.4253], ["O", 0.0913, 0.1724, 0.4352], ["O", 0.8981, 0.1197, 0.2641], ["Al", 0.1211, 0.5146, 0.3112], ["Al", 0.4673, 0.2129, 0.357], ["In", 0.9607, 0.4748, 0.9841], ["Al", 0.047, 0.0364, 0.9917], ["O", 0.1156, 0.4964, 0.1593], ["Al", 0.6321, 0.0319, 0.7842], ["In", 0.1922, 0.2668, 0.3102], ["N", 0.192, 0.9903, 0.6614], ["O", 0.4095, 0.1904, 0.9881], ["O", 0.4014, 0.0923, 0.5729], ["O", 0.7186, 0.9584, 0.2887], ["Al", 0.4136, 0.3123, 0.0963], ["O", 0.8954, 0.0247, 0.0386], ["O", 0.4076, 0.5541, 0.8667], ["O", 0.342, 0.468, 0.5922], ["O", 0.9812, 0.0939, 0.8697], ["Al", 0.6234, 0.2987, 0.1659], ["O", 0.0216, 0.7272, 0.6767], ["O", 0.7104, 0.1796, 0.1922], ["N", 0.1736, 0.9308, 0.3658], ["O", 0.6487, 0.6894, 0.9302], ["Al", 0.7461, 0.1132, 0.3501], ["Al", 0.8389, 0.0168, 0.896], ["In", 0.5363, 0.5289, 0.9922], ["In", 0.1176, 0.7576, 0.4112], ["O", 0.1822, 0.5466, 0.7589], ["In", 0.3159, 0.894, 0.2463], ["O", 0.2639, 0.7852, 0.1109], ["O", 0.1121, 0.3711, 0.9537], ["O", 0.6349, 0.0514, 0.6215], ["O", 0.465, 0.0072, 0.8243], ["In", 0.4761, 0.4697, 0.7192], ["O", 0.8458, 0.4349, 0.1142], ["In", 0.096, 0.367, 0.7727], ["Al", 0.6622, 0.7541, 0.0666], ["In", 0.5588, 0.7038, 0.3108], ["O", 0.8369, 0.625, 0.2723], ["O", 0.02, 0.7193, 0.1147], ["O", 0.6813, 0.0422, 0.9483], ["O", 0.8615, 0.7556, 0.489], ["O", 0.4217, 0.2781, 0.7702], ["O", 0.447, 0.8254, 0.5869], ["In", 0.1923, 0.8086, 0.6806], ["Al", 0.9409, 0.7808, 0.9839], ["O", 0.0186, 0.5991, 0.3977], ["O", 0.6313, 0.8668, 0.7692], ["O", 0.1191, 0.0723, 0.1258], ["O", 0.6273, 0.1974, 0.8002], ["O", 0.7922, 0.7056, 0.6986], ["O", 0.7974, 0.2647, 0.4012], ["In", 0.5313, 0.2075, 0.627], ["O", 0.5435, 0.6399, 0.6923], ["N", 0.431, 0.8351, 0.3633], ["O", 0.6069, 0.4251, 0.8336], ["In", 0.6495, 0.6975, 0.5697], ["Al", 0.2018, 0.5361, 0.6072], ["O", 0.888, 0.2046, 0.6299], ["O", 0.6883, 0.5901, 0.4297], ["Al", 0.2108, 0.4409, 0.0522], ["N", 0.57, 0.3486, 0.0345], ["O", 0.2117, 0.0625, 0.9305], ["N", 0.6187, 0.6264, 0.1522], ["O", 0.8531, 0.4751, 0.5123], ["In", 0.4617, 0.8003, 0.7589], ["Al", 0.905, 0.7463, 0.2068], ["Al", 0.7411, 0.5303, 0.1913], ["O", 0.656, 0.8265, 0.4503], ["In", 0.8774, 0.299, 0.2359], ["Al", 0.1635, 0.6621, 0.1323], ["Al", 0.3821, 0.4638, 0.4471], ["Al", 0.8038, 0.0611, 0.6129], ["O", 0.1971, 0.5934, 0.994], ["O", 0.8147, 0.7885, 0.0949], ["O", 0.5866, 0.8861, 0.0901], ["In", 0.9643, 0.3181, 0.498], ["Al", 0.5332, 0.2872, 0.8878], ["O", 0.6845, 0.4076, 0.2626], ["O", 0.3237, 0.1541, 0.3606], ["In", 0.6815, 0.4024, 0.4493], ["O", 0.8427, 0.8531, 0.885], ["N", 0.9138, 0.4127, 0.8087], ["O", 0.1982, 0.6584, 0.2796], ["O", 0.3527, 0.0069, 0.107], ["O", 0.9354, 0.6389, 0.9138], ["Al", 0.3752, 0.7352, 0.4811], ["In", 0.3087, 0.11, 0.767], ["O", 0.0617, 0.88, 0.9591], ["O", 0.7875, 0.0481, 0.7629], ["O", 0.2553, 0.2703, 0.1357], ["In", 0.0354, 0.0828, 0.7053], ["O", 0.4817, 0.2576, 0.2181], ["O", 0.0299, 0.368, 0.3217], ["In", 0.2426, 0.8765, 0.9686], ["In", 0.76, 0.3264, 0.7492], ["In", 0.5266, 0.9638, 0.482], ["O", 0.3633, 0.4543, 0.071], ["O", 0.9221, 0.9511, 0.6243], ["O", 0.0808, 0.4331, 0.5968], ["O", 0.5848, 0.1273, 0.3992], ["N", 0.2299, 0.6873, 0.5412]]}, "notes_on_the_results": {"known_limit": "Against 12 measured cases on GaN and SiC, ten of this method's conduction edges were within about 0.8 eV, as often high as low. MgO's was about 3 eV too low, and that of an oxide of Al and Ti 1.5 eV too high. So a change in the barrier for electrons between insulators was no better than predicting none. "}, "run_times": ["r²SCAN and HSE06 on the channel's crystal in our DFT code (4 atoms): 11 s on 16 vCPUs (Intel Xeon).", "melt, quench and vibrations of the glass with PET-MAD, 6 runs (121 atoms): 1,070 to 2,894 s each on 4 vCPUs (AMD EPYC, Intel Xeon).", "r²SCAN relaxation of the glass in our DFT code, 6 runs (121 atoms): 257 to 461 s each on 16 vCPUs (Intel Xeon).", "levels of the glass in our DFT code, once with HSE06 and twice with dielectric-dependent PBE0, 6 runs (121 atoms): 355 to 848 s each on 16 vCPUs (Intel Xeon).", "melt and quench of the insulator on the channel with PET-MAD, 10 runs (303 atoms): 591 to 1,480 s each on 16 vCPUs (AMD EPYC, Intel Xeon).", "r²SCAN relaxation of the stack in our DFT code, 10 runs (393 atoms): 342 to 1,116 s each on 16 vCPUs (Intel Xeon)."]}